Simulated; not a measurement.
{"formula": "La4Ge3S12", "space_group": "R3c", "property": "piezoelectric response", "method": {"name": "r²SCAN, from the Berry phases and stresses of strained cells, the Born charges and the vibrations at Γ, at 0 K", "program": "dft", "known_error": "In our tests of r²SCAN on three crystals like wurtzite, d₃₃ was 2 to 20% from the measured one, and a soft crystal's coefficients, or those whose electrons' and atoms' parts largely cancel, can be much further off."}, "notes": ["The coefficients are the independent ones of one domain, in Voigt's notation, with x along a and y in the plane of a and b. e is for a held strain, and d for a free crystal. Both change sign in the inverted crystal.", "The remaining notes are on the crystal's structure and ground state.", "The gap in r²SCAN is typically 20 to 30% too narrow, by our tests."], "caution": "Some of these results are doubtful; see the notes after them.", "structure": {"cell": {"a": 19.599, "c": 8.142}, "sites": [["La", "6a", 0, 0, 0], ["La", "18b", 0.0032, 0.2311, 0.2056], ["Ge", "18b", 0.1462, 0.4667, 0.3222], ["S", "18b", 0.0633, 0.3946, 0.5182], ["S", "18b", 0.0857, 0.2011, 0.501], ["S", "18b", 0.1242, 0.0606, 0.7506], ["S", "18b", 0.1539, 0.3794, 0.1645]], "relaxed_in": "r²SCAN", "starting_structure": "a calculated one from the Materials Project"}, "values": {"largest_longitudinal_e_C_per_m2": 1.17, "largest_longitudinal_d_pC_per_N": null, "largest_shear_d_pC_per_N": null, "size_of_hydrostatic_d_pC_per_N": 0.0, "largest_longitudinal_g_mV_m_per_N": 127, "largest_thickness_coupling_k2_percent": null, "largest_shear_thickness_coupling_k2_percent": null, "largest_clamped_film_e31f_C_per_m2": 1.82, "largest_harvesting_figure_GPa": null, "e_C_per_m2": {"e15": -0.42, "e22": -1.1, "e31": 0.15, "e33": -0.36}, "d_pC_per_N": null, "elastic_constants_GPa": {"C11": 75.3, "C12": 43.5, "C13": 35.2, "C33": 94.5, "C44": 23.1, "C14": 2.4}}, "ground_state": {"method": "r²SCAN", "program": "dft", "energy_above_hull_meV_per_atom": 0, "magnetic_order": "none"}, "notes_on_the_results": {"notes": ["Strain coefficients, for a free crystal, as calculated but too unsure to count: d₁₅ = −25.9, d₂₂ = −36.5, d₃₁ = 3.1 and d₃₃ = −6.1 pC/N.", "The longitudinal e is largest in size along (x, y, z) = (0.00, 0.98, 0.20), at −1.17 C/m². Of that, +0.15 comes from the electrons with the atoms held, and −1.32 from the atoms' shifts, to which the vibration at 22 cm⁻¹ (72% La and 22% S, by kinetic energy) gives −0.72.", "The coupling k² of a plate's longitudinal thickness vibration is too unsure to count as a result, since a strain or a vibration is so soft that a small error in its stiffness would change it by more than a quarter. A shear thickness vibration's k² is too unsure to count as a result, since a small error in the forces would change it by more than a quarter.", "In a film that its substrate holds in the plane, the transverse coefficient e₃₁,f, which is the charge on its faces for a stretch in the plane, is up to 1.82 C/m² in size, with the film's normal along (x, y, z) = (0.00, 0.99, 0.10). With that normal, e₃₁,f is +1.82 C/m² for a stretch along (x, y, z) = (1.00, 0.00, 0.00), against +0.62 for one across that. Of the +1.82, −0.23 comes from the electrons with the atoms held, and +2.05 from the atoms' shifts, to which the vibration at 22 cm⁻¹ (72% La and 22% S, by kinetic energy) gives +1.04. Its square over the permittivity is too unsure to count as a result, since a small error in the forces would change that by more than a quarter.", "The strain coefficients d are too unsure to count one by one, since together they would change by more than a quarter with C₁₁, C₂₂, … C₆₆ each 1 GPa stiffer and the vibrations stiffer by their likely error. Most of that change comes from the vibrations, the lowest of which is at 22 cm⁻¹. So stiffened, the largest longitudinal d would be 26.0 pC/N and the largest shear coefficient would be 51.9 pC/N. A plate's largest voltage coefficient g is less sensitive, and is 127 mV m/N in size, with the field along (x, y, z) = (0.00, 0.96, 0.28). The hydrostatic coefficient, which is the polarisation that an equal pressure on all sides gives, is less sensitive, and is 0.0 pC/N in size. For a field along the polar axis, in whichever sense gives the larger result, the least of the three principal strain coefficients is −3.1 pC/N.", "Those oversensitive figures came out as follows: the longitudinal k² 7.8%, the shear k² 27.7%, e₃₁,f²/ε 13.7 GPa, the largest longitudinal d 38.7 pC/N and the largest shear coefficient 77.4 pC/N."]}, "run_times": {"this_property": ["r²SCAN DFPT Γ-point phonons, permittivity and Born charges with their ground state (38 atoms, 20 k-points, further k-points of its own for the field's response): 3.9 min on 16 vCPUs (AMD EPYC).", "r²SCAN DFPT Γ-point phonons with their ground state (38 atoms, 112 k-points): 14 min on 16 vCPUs (AMD EPYC).", "r²SCAN single point with Berry-phase polarisation (38 atoms, 3×3×3 k-mesh): 51 s on 4 vCPUs (AMD EPYC).", "r²SCAN single point with Berry-phase polarisation, 4 runs (38 atoms, 3×3×3 k-mesh): 25 to 30 s each on 16 vCPUs (AMD EPYC), summing to 1.8 min.", "Together these used 5.4 vCPU-hours."]}}